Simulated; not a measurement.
{"material": "amorphous Si₃₈H₃₅C₂₇ at 2.136 g/cm³", "family": "covalent amorphous films", "design": {"base": "Si", "second": "H", "second_percent": 35, "third": "C", "third_percent": 27, "fourth": null, "fourth_percent": 0, "packing": 95}, "nominal_atomic_percent": {"C": 27.0, "H": 35.0, "Si": 38.0}, "method": "One cell of this glass, which learned potentials quenched from the melt and DFT then relaxed. One cell's values scatter about the glass's. Springs hindered gas molecules from forming while it was hot, and where there is Si they also hinder any O from bonding to C or H. The density is an input. So fast a quench leaves far more dangling bonds than a real film has, and the composition may really crystallise or unmix. VASP then calculated the cells in r²SCAN+rVV10 at one k-point, without spin. A cell counts as relaxed if no force is over 0.15 eV/Å. A learned potential proposes how the ions follow a strain or a field, and directions in which it slides are pinned. That can leave one cell's modulus a fifth too high. The moduli are Voigt's averages, an upper bound. Neighbours are counted within 0.4 Å of the sum of their covalent radii but not across four-membered rings, and their means are over the atoms other than hydrogen. The mean bond length averages each kind of bond's median, and leaves out bonds to hydrogen. The formation energy is from the elements' crystals and molecules, whose runs had their own cutoff and k-meshes, with no correction. The electrons' responses are plain r²SCAN's. The spectrum is of independent electrons on a finer mesh, with the empty bands raised by HSE06's shift. The index is at 633 nm, from ε∞ in a finite field, with that spectrum's dispersion. A defect's absorption can pull a cell's index below √ε∞.", "check_against_measurements": {"summary": "Against measurements on deposited films, at their measured densities, this method's mean error, and its root-mean-square error in a change, were: Young's modulus 15% high and 31% (9 cases, and 4 with no value); index 31% high and 76% (10 cases, and 7 with no value); dielectric constant κ 4% low and 23% (13 cases, and 1 with no value). Over amorphous materials of all sorts, they were 1% high and 2% for 50 bond lengths, and 1% high and 13% for 53 coordination numbers. The index did no better than predicting no change. No formation energy or thermal conductivity was compared.", "properties": {"Young's modulus": {"bar": "missed, with an error in a change of 31%, against a bar of 22% and 143% for predicting no change", "least_change_taken_as_resolved": "37%"}, "dielectric constant κ": {"bar": "missed, with an error in a change of 23%, against a bar of 15% and 40% for predicting no change", "least_change_taken_as_resolved": "27%"}, "mean bond length": {"bar": "missed, with an error in a change of 2.7% among films, against a bar of 2% and 22% for predicting no change", "least_change_taken_as_resolved": "4%"}, "mean coordination number": {"bar": "missed, with an error in a change of 13% (15% among films), against a bar of 10% and 69% for predicting no change", "least_change_taken_as_resolved": "17%"}}, "failed": {"refractive index": "an error in a change of 76%, against a bar of 3.5% and 18% for predicting no change"}}, "caution": "Some of these results are doubtful; see the notes after them.", "atoms_in_the_cell": {"C": 35, "H": 46, "Si": 50}, "density_g_per_cm3": 2.136, "youngs_modulus_gpa": 112.529, "mean_coordination": 3.929, "mean_bond_length_angstrom": 2.037, "formation_energy_ev_per_atom": 0.096, "pressure_gpa": 2.18, "bulk_modulus_gpa": 71.02, "shear_modulus_gpa": 45.524, "hse06_gap_between_levels_at_gamma_ev": 0.811, "failures": ["It gave no response to a field. Its ε∞ was very uneven or far too large, as a level in the gap can make it, and is left out."], "structure_from_the_learned_potential": {"cubic_cell_side_angstrom": 11.33, "positions_angstrom": {"C": [[6.995, 4.859, 9.004], [0.306, 11.031, 10.375], [2.698, 2.826, 5.948], [2.063, 3.815, 3.242], [3.3, 6.715, 2.624], [2.209, 9.314, 3.681], [2.148, 2.167, 9.043], [3.347, 4.136, 5.937], [1.862, 8.202, 6.541], [1.228, 1.958, 0.855], [2.349, 9.032, 0.598], [0.663, 6.575, 4.36], [9.904, 8.542, 3.974], [3.41, 11.085, 6.215], [11.241, 10.613, 1.871], [2.959, 9.983, 9.263], [10.247, 5.026, 8.192], [9.606, 1.467, 0.398], [4.167, 2.198, 10.939], [3.462, 6.339, 8.391], [0.413, 7.639, 1.769], [2.573, 5.309, 5.679], [10.906, 9.424, 4.647], [4.143, 10.552, 10.16], [0.683, 11.233, 7.362], [3.203, 1.429, 8.416], [1.464, 0.805, 3.765], [8.982, 2.459, 1.44], [6.251, 1.739, 9.0], [9.561, 8.017, 7.308], [4.847, 3.547, 10.646], [8.903, 5.386, 0.479], [0.257, 5.442, 7.59], [10.27, 3.628, 8.765], [0.404, 8.175, 9.754]], "H": [[3.272, 9.028, 8.83], [7.018, 7.343, 7.958], [10.803, 8.162, 10.324], [8.602, 10.131, 0.319], [7.632, 5.532, 9.573], [4.351, 3.989, 9.768], [3.241, 5.275, 8.496], [8.884, 1.176, 8.606], [10.986, 3.567, 9.589], [11.141, 7.802, 0.869], [0.079, 10.393, 7.693], [2.368, 9.119, 6.822], [1.078, 8.022, 7.268], [7.51, 4.657, 8.066], [6.082, 5.401, 8.771], [0.845, 7.183, 9.816], [9.989, 5.715, 9.0], [5.474, 5.643, 6.71], [0.492, 6.457, 7.887], [9.897, 5.284, 0.035], [2.793, 6.875, 9.063], [1.276, 2.48, 8.478], [10.513, 9.783, 5.6], [10.689, 10.64, 9.988], [0.636, 0.439, 9.647], [0.111, 8.366, 8.732], [4.535, 1.824, 0.565], [9.442, 5.112, 7.458], [1.949, 2.869, 6.762], [9.795, 2.006, 10.79], [4.475, 6.51, 8.739], [0.623, 11.27, 6.277], [1.051, 4.842, 8.05], [9.762, 0.188, 6.436], [0.19, 0.799, 7.729], [8.359, 6.178, 11.301], [10.051, 7.382, 6.574], [10.036, 8.992, 7.301], [6.84, 9.745, 10.059], [9.674, 7.586, 8.296], [7.455, 7.854, 0.708], [10.347, 10.035, 1.609], [6.829, 4.072, 1.474], [9.29, 3.344, 9.145], [5.289, 8.38, 8.933], [10.544, 2.883, 8.015]], "Si": [[2.796, 10.971, 4.406], [8.279, 2.769, 6.011], [5.13, 11.261, 3.892], [7.964, 3.749, 0.542], [9.056, 5.592, 2.353], [6.674, 3.706, 4.619], [6.099, 2.331, 7.212], [7.579, 1.34, 2.08], [1.12, 8.37, 4.865], [10.66, 7.055, 3.16], [3.864, 1.53, 6.634], [7.636, 0.501, 9.09], [4.583, 1.011, 9.607], [1.481, 9.551, 10.36], [8.698, 0.084, 3.682], [5.156, 4.249, 6.327], [5.232, 9.735, 2.178], [1.214, 9.316, 2.04], [5.473, 9.194, 10.148], [7.06, 10.422, 7.24], [5.98, 8.04, 0.806], [10.575, 3.343, 5.014], [5.69, 2.105, 3.29], [8.179, 0.21, 0.057], [6.944, 5.693, 3.401], [11.274, 0.64, 0.593], [1.92, 4.982, 0.057], [2.242, 5.625, 3.787], [10.042, 3.522, 2.668], [3.651, 2.999, 2.509], [8.255, 9.139, 3.72], [4.81, 8.029, 5.424], [2.324, 2.578, 10.794], [3.568, 10.443, 0.726], [0.898, 3.638, 1.74], [4.142, 4.474, 0.758], [0.564, 5.274, 5.729], [6.984, 7.532, 4.859], [2.425, 1.06, 2.007], [6.584, 3.331, 10.018], [8.4, 0.464, 5.917], [3.17, 6.858, 6.61], [5.071, 10.251, 6.001], [7.748, 8.177, 6.97], [5.033, 6.201, 1.952], [3.761, 8.358, 3.404], [2.125, 7.139, 1.131], [1.444, 2.541, 4.505], [11.104, 11.119, 3.622], [2.472, 11.095, 7.824]]}}, "structure_relaxed_by_dft": {"cubic_cell_side_angstrom": 11.33, "positions_angstrom": {"C": [[6.939, 4.878, 9.038], [0.334, 11.045, 10.369], [2.723, 2.836, 5.907], [2.079, 3.811, 3.243], [3.325, 6.709, 2.632], [2.21, 9.31, 3.675], [2.122, 2.201, 9.015], [3.367, 4.155, 5.902], [1.861, 8.209, 6.539], [1.228, 1.988, 0.852], [2.344, 9.016, 0.597], [0.682, 6.575, 4.365], [9.896, 8.509, 3.947], [3.416, 11.086, 6.212], [11.258, 10.632, 1.859], [2.943, 9.943, 9.249], [10.27, 5.051, 8.246], [9.615, 1.459, 0.372], [4.127, 2.199, 10.945], [3.46, 6.359, 8.415], [0.417, 7.622, 1.779], [2.562, 5.306, 5.713], [10.884, 9.44, 4.634], [4.112, 10.538, 10.173], [0.677, 11.227, 7.327], [3.171, 1.413, 8.416], [1.468, 0.803, 3.75], [8.984, 2.456, 1.427], [6.231, 1.715, 9.017], [9.599, 7.969, 7.254], [4.822, 3.541, 10.649], [8.919, 5.373, 0.458], [0.291, 5.404, 7.617], [10.253, 3.663, 8.854], [0.325, 8.175, 9.775]], "H": [[3.281, 9.0, 8.804], [7.028, 7.369, 7.98], [10.706, 8.248, 10.32], [8.651, 10.098, 0.287], [7.514, 5.58, 9.645], [4.334, 3.983, 9.762], [3.266, 5.286, 8.522], [8.895, 1.127, 8.626], [10.972, 3.604, 9.681], [11.154, 7.779, 0.869], [0.071, 10.381, 7.65], [2.387, 9.131, 6.784], [1.078, 8.054, 7.278], [7.506, 4.702, 8.122], [6.007, 5.37, 8.763], [0.706, 7.157, 9.889], [10.039, 5.765, 9.046], [5.488, 5.662, 6.684], [0.619, 6.387, 7.949], [9.923, 5.247, 0.032], [2.76, 6.879, 9.077], [1.268, 2.497, 8.41], [10.451, 9.778, 5.579], [10.705, 10.673, 9.977], [0.693, 0.451, 9.649], [0.076, 8.348, 8.734], [4.48, 1.802, 0.573], [9.46, 5.142, 7.513], [1.957, 2.93, 6.704], [9.799, 1.987, 10.752], [4.467, 6.567, 8.776], [0.628, 11.273, 6.237], [1.057, 4.719, 8.013], [9.809, 0.165, 6.445], [0.193, 0.797, 7.712], [8.409, 6.19, 11.276], [10.069, 7.386, 6.459], [10.079, 8.947, 7.289], [6.81, 9.8, 10.179], [9.744, 7.471, 8.206], [7.465, 7.826, 0.674], [10.372, 10.052, 1.553], [6.834, 4.093, 1.458], [9.261, 3.418, 9.241], [5.322, 8.449, 8.898], [10.505, 2.891, 8.119]], "Si": [[2.796, 10.963, 4.401], [8.289, 2.804, 6.141], [5.157, 11.256, 3.888], [7.966, 3.747, 0.528], [9.063, 5.603, 2.338], [6.711, 3.682, 4.614], [6.061, 2.287, 7.211], [7.58, 1.309, 2.051], [1.107, 8.387, 4.86], [10.67, 7.036, 3.161], [3.85, 1.544, 6.653], [7.623, 0.476, 9.097], [4.55, 0.997, 9.623], [1.46, 9.527, 10.356], [8.66, 0.078, 3.71], [5.191, 4.264, 6.287], [5.246, 9.714, 2.165], [1.205, 9.309, 2.036], [5.457, 9.201, 10.167], [7.106, 10.418, 7.233], [5.992, 8.003, 0.788], [10.59, 3.338, 5.007], [5.705, 2.106, 3.269], [8.216, 0.182, 0.05], [6.956, 5.685, 3.405], [11.283, 0.661, 0.583], [1.904, 4.999, 0.05], [2.249, 5.618, 3.792], [10.042, 3.534, 2.661], [3.663, 2.984, 2.494], [8.257, 9.117, 3.654], [4.814, 8.048, 5.43], [2.275, 2.618, 10.757], [3.56, 10.436, 0.74], [0.893, 3.679, 1.742], [4.122, 4.471, 0.76], [0.558, 5.281, 5.74], [6.987, 7.538, 4.85], [2.414, 1.06, 1.991], [6.554, 3.315, 10.019], [8.456, 0.51, 5.941], [3.18, 6.877, 6.625], [5.098, 10.272, 6.012], [7.777, 8.16, 6.964], [5.054, 6.178, 1.951], [3.763, 8.359, 3.408], [2.135, 7.131, 1.141], [1.44, 2.542, 4.487], [11.079, 11.122, 3.618], [2.468, 11.085, 7.821]]}}, "notes_on_the_results": {"known_limit": "A later test found that the cells of amorphous Si₃₈H₃₅C₂₇ at 2.136 g/cm³ (a packing of 95) have partly unmixed. On average, H is 56% of the atoms in a cell's richer half and 15% in the other, where a random mix would give about 42% and 28%. The means over the cells may therefore depend on their size, and needn't be a uniform film's. "}, "run_times": ["melt and quenches on learned NEPs in LAMMPS, and an anneal on PET-MAD-S 1.6, 6 runs (131 to 132 atoms): 7,036 to 11,111 s each on 4 vCPUs (AMD EPYC).", "r²SCAN+rVV10 relaxation in VASP, 6 runs (131 to 132 atoms): 360 to 1,179 s each on 16 vCPUs (AMD EPYC, Intel Xeon).", "r²SCAN response to a field in VASP, 4 runs (131 to 132 atoms): 601 to 2,126 s each on 16 vCPUs (AMD EPYC, Intel Xeon).", "r²SCAN+rVV10 force constants in VASP, 4 runs (131 to 132 atoms): 485 to 924 s each on 16 vCPUs (AMD EPYC, Intel Xeon).", "r²SCAN+rVV10 elastic constants in VASP, 6 runs (131 to 132 atoms): 791 to 1,639 s each on 16 vCPUs (AMD EPYC).", "HSE06 levels in VASP, 4 runs (131 to 132 atoms): 86 to 151 s each on 16 vCPUs (AMD EPYC, Intel Xeon).", "r²SCAN optical spectrum in VASP, 4 runs (131 to 132 atoms): 421 to 594 s each on 16 vCPUs (AMD EPYC, Intel Xeon)."]}